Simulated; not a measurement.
{"formula": "CrFeNi6", "space_group": "P4/mmm", "property": "magnetocrystalline anisotropy and orbital moments", "method": {"name": "r²SCAN with spin–orbit coupling, in the projected form, by second variation, summed by tetrahedra", "program": "dft", "known_error": "On 20 ferromagnetic metals in our tests, given their measured structures and orders, it had the measured easy direction for 16 and the anisotropy constant within a factor of two for 10, but another order can reverse its sign. r²SCAN has no unique form for spins that can tilt. On 60 random magnets with small cells, in the DFT code but with smearing, older PAW data and coarser k-meshes, the spin–orbit part in its multicollinear form, which we trust less, differed from the projected form's by a median of 21%, and had the other sign for 6. In the projected form, second variation came within 10% of self-consistent runs for 56 of the 58 of those that had both."}, "notes": ["The anisotropy field is 2K/M, the magnetic hardness is √(K/μ₀M²), and the bound on the energy product is for a coercivity as large as that field.", "The anisotropy is for 0 K, and includes the dipolar energy. We haven't tested the orbital moments against measurements.", "An element's sites are numbered as they come in the structure.", "The remaining notes are on the crystal's structure and ground state.", "r²SCAN puts the magnetic metals Cr, Fe and Co too low in energy beside many of their compounds, so one that has been made can seem unstable, most of all where that element is among its competing phases.", "r²SCAN can give a metal moments that are too large, or that the real one lacks, and can choose the wrong order."], "structure": {"cell": {"a": 4.994, "c": 3.523}, "sites": [["Cr", "1a", 0, 0, 0], ["Fe", "1c", 0.5, 0.5, 0], ["Ni", "2f", 0, 0.5, 0], ["Ni", "4k", 0.2528, 0.2528, 0.5]], "relaxed_in": "r²SCAN", "starting_structure": "a calculated one from the Alexandria database"}, "values": {"anisotropy_constant_MJ_per_m3": 0.38, "anisotropy_energy_meV_per_magnetic_atom": 0.026, "easy_axis": "c", "direction_is_clear_of_the_k_point_error": true, "anisotropy_field_T": 0.75, "magnetic_hardness_parameter": 0.54, "bound_on_the_energy_product_kJ_per_m3": 333, "spin_magnetisation_T": 1.29, "orbital_moments_μB": {"spins along c": {"Cr": -0.001, "Fe": 0.048, "Ni1": 0.033, "Ni2": 0.035}, "spins along a": {"Cr": -0.005, "Fe": 0.048, "Ni1": 0.036, "Ni2": 0.034}}}, "ground_state": {"method": "r²SCAN", "program": "dft", "energy_above_hull_meV_per_atom": 21, "magnetic_order": "ferromagnetic"}, "notes_on_the_results": {"notes": ["Spin–orbit coupling is added to the collinear state by second variation. In r²SCAN the spin moments within atomic spheres are Cr 2.67, Fe 3.21, Ni1 0.71, Ni2 0.70 μB. The magnetic atoms are taken to be those of Cr, Fe, Ni1 and Ni2.", "The easy axis is c. Spins at right angles to it, along a, cost 0.0264 meV per magnetic atom more, so K = 0.385 MJ/m³, to within about 0.054 from the k-points and how they are summed.", "In meV per magnetic atom, the energy along a less that along c is made of +0.0213 from spin–orbit coupling in second variation with smearing, +0.0050 from removing the smearing and +0.0000 from the dipolar fields between the atoms (without a sample's shape). Half the change in each element's spin–orbit energy is Cr −0.0062, Fe +0.0002, Ni +0.0268. That splits what two elements cause together equally between them, and would add up to the first part if second order were exact.", "Orbital moments are means over a site's atoms, projected on orthogonalised (Löwdin) atomic orbitals, in second variation, and positive where parallel to the atom's spin.", "The dipolar part is summed over the spin density of the run without spin–orbit coupling. It leaves out each atom's field on itself, taking an atom to be all the points that lie nearest to it.", "In its projected form, r²SCAN sees the spin density only along the direction that is being tested, so a tilt of the spins away from that direction has no exchange field.", "The finest k-mesh has 3,456 points. The directions' energies are summed on it by tetrahedra, which have no smearing but converge more slowly with the k-mesh. The density, the spin and orbital moments and the elements' shares have a Gaussian smearing of 0.1 eV. The PAW data and the cutoff, of 561 eV, are the defaults of the DFT code."]}, "run_times": {"this_property": ["r²SCAN single point (8 atoms, 432 k-points, spin-polarised): 26 s on 4 vCPUs (Intel Xeon).", "NumPy and SciPy, dipolar sum over the spin density: 4 s on 4 vCPUs (Intel Xeon).", "r²SCAN single point with force-theorem magnetic anisotropy, continued from the converged state (8 atoms, 432 k-points, 3,456-point k-mesh for the non-self-consistent bands, spin-polarised): 3.0 min on 4 vCPUs (Intel Xeon).", "Together these used 14 vCPU-minutes."]}}